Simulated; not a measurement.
{"formula": "Eu3S4", "space_group": "I-43d", "property": "electric field gradients and quadrupole couplings", "method": {"name": "r²SCAN", "program": "dft", "known_error": "In our tests on 74 crystals, none a known magnet or with a U, 83 quadrupole couplings lay typically 10% from the measured ones, but small ones can be far off, and in four salts with nearly degenerate d orbitals Fe's Mössbauer splittings were mostly 1.6 to 3 times too large."}, "notes": ["The gradients are for atoms at rest. Vzz is the tensor's principal value of largest size. A coupling is the size of eQVzz/h, for the isotope's tabulated quadrupole moment Q (Stone, IAEA, INDC(NDS)-0833, 2021).", "Spin–orbit coupling is left out, which can move the gradients at and beside Eu. In our tests it moved some heavy elements' by next to nothing, and Bi's in Bi₂Se₃ by over half.", "The gradients are those of the magnetic state, whose order, uneven filling of the orbitals or slight distortion can give a site a gradient or an asymmetry that the structure's symmetry forbids. Where it makes a site's atoms differ, the largest is given. An NQR line leaves out the hyperfine field of that order, which would split it.", "The remaining notes are on the crystal's structure and ground state.", "r²SCAN can make the volume of a compound of divalent Eu 5% too small.", "r²SCAN can choose the wrong magnetic order in a metal."], "caution": "The crystal's structure or ground state is in some doubt; see the notes after the results.", "values": {"sites": {"Eu": {"Vzz_1e21_V_per_m2": null}, "S": {"Vzz_1e21_V_per_m2": 0.13, "asymmetry": 0.0, "Vzz_axis": "along ⟨111⟩", "isotope": "33S", "quadrupole_coupling_size_MHz": 0.222, "highest_NQR_line_MHz": 0.111}}}, "structure": {"cell": {"a": 8.576}, "sites": [["Eu", "12a", 0.375, 0, 0.25], ["S", "16c", 0.0724, 0.0724, 0.0724]], "relaxed_in": "r²SCAN", "starting_structure": "a measured one from the Crystallography Open Database"}, "ground_state": {"method": "r²SCAN", "program": "dft", "energy_above_hull_meV_per_atom": 0, "magnetic_order": "ferromagnetic"}, "notes_on_the_results": {"notes": ["In 10²¹ V/m², Vzz comes out as +8.07 (asymmetry 0.00) at Eu. That isn't given as a value, since the f shell isn't half full, and this calculation can't be relied on for which of its orbitals are filled.", "Among the atoms of S, Vzz lies along 4 different directions.", "By Löwdin's projections, S's p orbital along the axis of Vzz holds 1.55 electrons, and the two across it 1.54 each on average. These counts move charge from anions to cations, so they compare only between sites with like neighbours, and to about 0.03 electron. In our tests an imbalance of under 0.2 electron followed the gradient poorly.", "The remaining notes are on the crystal's structure and ground state.", "Learned potentials relaxed some other structures of this formula and put them higher, and DFT didn't calculate them, so one may still be lower.", "r²SCAN puts europium's filled 4f states too high, which often closes a gap, and then makes its magnetic order unreliable. In that functional the crystal's electrons nearly fill whole bands, so the real one may well be a semiconductor."]}, "run_times": {"this_property": ["r²SCAN single point with electric field gradients, 2 runs (14 atoms, spin-polarised): 40 s (7×7×7 k-mesh) and 86 s (9×9×9 k-mesh) on 16 vCPUs (AMD EPYC).", "r²SCAN single point (14 atoms, 7×7×7 k-mesh, spin-polarised): 45 s on 16 vCPUs (AMD EPYC).", "Together these used 46 vCPU-minutes."]}}